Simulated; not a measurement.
{"formula": "LaNi9Si3", "space_group": "C2/m", "property": "optical response and colour of a metal", "method": {"name": "r²SCAN", "program": "dft", "known_error": "In our tests on 21 metals, its reflectance near 633 nm missed the measured one by 4 percentage points in the median, but by 19 to 28 in copper, TiN and AuAl₂, and in an earlier test by 38 in VN."}, "notes": ["The spectrum is that of independent particles, without local fields or spin–orbit coupling. The free electrons' damping isn't calculated, but taken as 0.1 eV. The transitions between bands are smeared by 0.1 eV, and their lifetimes, which would smooth peaks and dips, are left out.", "A reflectance is a flat surface's at normal incidence, and the colour is that of its mirror reflection in daylight. They and ε are means over polarisations. The film is free-standing and has that mean ε, and the sunlight is AM1.5G. The sphere is far smaller than the wavelength, and a value for a range is a mean over photon energy.", "r²SCAN misplaces the f levels of La, so the transitions from or to them are unreliable.", "The lowest plasmon is taken as the first energy at which ε₁ rises through zero with an ε₂ under 2, or under 5 if that zero is sharp. The strongest peak of energy loss can lie far higher. Over 8 eV ε₁ often grazes zero, so the plasmon can be many eV wide, and another zero could have counted. Its energy hasn't been tested against measurement."], "values": {"unscreened_plasma_energy_of_free_electrons_eV": 2.66, "least_unscreened_plasma_energy_over_polarisations_eV": 2.44, "polarisation_of_plasmon_and_onset": "in the direction in which the crystal conducts best", "lowest_plasmon_eV": 15.61, "interband_onset_eV": null, "reflectance_percent": {"450 nm": 52, "550 nm": 59, "633 nm": 60, "650 nm": 61}, "permittivity_at_633_nm": {"ε1": -5.5, "ε2": 22}, "interband_ε2": {"0.5 eV": 91, "0.75 eV": 63, "1 eV": 47, "1.25 eV": 34, "1.5 eV": 29, "2 eV": 21, "3 eV": 11, "5 eV": 7.8}, "plasmonic_quality_−ε1/ε2_at_633_nm": 0.25, "colour_CIELAB": {"L*": 81, "a*": -1, "b*": 6, "C*": 6}, "sunlight_absorbed_by_an_opaque_piece_percent": 38, "daylight_through_a_10_nm_film_percent": 24, "width_of_hyperbolic_range_eV": 0.0, "absorption_of_a_small_sphere_in_water_um2_per_um3": {"400 to 700 nm": 18, "700 to 1350 nm": 4.5}, "mean_interband_ε2_from_800_to_2500_nm": 49}, "structure": {"cell": {"a": 4.787, "b": 11.734, "c": 6.023, "beta": 110.3}, "sites": [["La", "2a", 0, 0, 0], ["Ni", "2c", 0, 0, 0.5], ["Ni", "8j", 0.1037, 0.3822, 0.2322], ["Ni", "8j", 0.1503, 0.1789, 0.344], ["Si", "2d", 0, 0.5, 0.5], ["Si", "4e", 0.25, 0.25, 0]], "relaxed_in": "r²SCAN", "starting_structure": "a calculated one from the Alexandria database"}, "ground_state": {"method": "r²SCAN", "program": "dft", "energy_above_hull_meV_per_atom": 102, "magnetic_order": "none"}, "notes_on_the_results": {"notes": ["The free electrons' plasma energy is 2.66 eV (2.8 nearly perpendicular to the bc plane, 2.7 at 9° from c and 2.4 along b). The plasmon is given for light polarised in the direction in which the crystal conducts best. That polarisation's ε₁ first rises through zero at 3.56 eV, but with an ε₂ of 8.7 that is too damped to count as a plasmon. The lowest zero that is sharp, or has little loss, is the plasmon at 15.61 eV.", "For light polarised in the direction in which the crystal conducts best, the ε₂ of the transitions between bands is already over 1 at 0.3 eV, the lowest energy that is looked at, so no onset is given. A clear window, in which it stays under 1 just above the plasmon, is looked for only where the plasmon lies under 5 eV.", "The absorption of a small sphere of it in water has no strong, clear peak between 0.5 and 5 eV, but rises to 54 μm² per μm³ by 5 eV. The sphere's plasmon needs ε₁ near −3.5 and a small ε₂.", "From 3.36 eV to 7.40 eV, ε₁ is negative for one polarisation and positive for another, and that is the widest of several such stretches. But to count as hyperbolic it has to be larger in size than ε₂ in both, and no such range is 0.05 eV wide. Within that stretch it comes nearest at 5.20 eV, where ε is −1.2 + 7.4i at 8° from c and 1.3 + 8.1i nearly perpendicular to the bc plane."]}, "run_times": {"this_property": ["r²SCAN single point with independent-particle optics (13 atoms, 420 k-points, 202 bands, k·p interpolation between the k-points): 67 s on 16 vCPUs (AMD EPYC)."]}}